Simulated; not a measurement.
{"formula": "Sr11Ir4O24", "space_group": "I4_1/a", "property": "relaxed structure and formation energy", "method": {"name": "r²SCAN", "program": "dft", "known_error": "On oxides and halides in our tests, it missed measured formation enthalpies by 0.07 eV per atom and volumes by 1% on average. Its competing phases and elements may have used any of our builds. Put on one zero, their energies agreed within 0.13 meV per atom in nine of ten, but about one magnetic run in fifty ended in another state."}, "notes": ["A learned potential took the relaxation's first steps, and DFT finished it. No distortion of lower symmetry was looked for, except any that an order of spins or orbitals brings, so the crystal may be unstable against one.", "The values with spin–orbit coupling rest on a further run, with no atom moved and the spins started along c. All the others leave it out.", "The hull is built from a list of measured and predicted phases of these elements, in the same method. Most of those were relaxed by a learned potential and then loosely by DFT, which in a few left the potential's cell as it was.", "In our tests the cohesive energies of 22 transition metals missed by 0.4 eV per atom on average, and a compound carries its elements' errors in proportion.", "The states at the Fermi level are averaged over about 0.1 eV.", "A label such as Sr1 counts that element's sites, in the structure's order.", "The formation energy is relative to fcc Sr (ferromagnetic in r²SCAN, unlike the real metal; the moments lower that metal by about 8 meV per Sr atom), fcc Ir and O₂ molecules.", "Our list of phases has no other structure of this formula, so none was compared.", "Without a U, r²SCAN can turn an insulating oxide or halide with moments into a metal.", "The magnetic orders were compared without spin–orbit coupling, which is strong on Ir, and can change which is lowest.", "r²SCAN can give a metal moments that are too large, or that the real one lacks, and can choose the wrong order."], "caution": "Some of these results are doubtful; see the notes after them.", "structure": {"origin_choice": 2, "cell": {"a": 11.691, "c": 16.074}, "sites": [["Sr", "4a", 0, 0.25, 0.125], ["Sr", "8e", 0, 0.25, 0.3622], ["Sr", "16f", 0.0261, 0.0383, 0.7182], ["Sr", "16f", 0.2058, 0.014, 0.1367], ["Ir", "8c", 0, 0, 0], ["Ir", "8d", 0, 0, 0.5], ["O", "16f", 0.0121, 0.4753, 0.1183], ["O", "16f", 0.0785, 0.4229, 0.5864], ["O", "16f", 0.0957, 0.1269, 0.4772], ["O", "16f", 0.1061, 0.4346, 0.4221], ["O", "16f", 0.1135, 0.1166, 0.998], ["O", "16f", 0.1207, 0.3856, 0.9815]], "relaxed_in": "r²SCAN", "before_relaxation": {"source": "a guess, made by putting other elements into another crystal's structure, and relaxing or resizing it with learned potentials", "space_group": "I4_1/a", "origin_choice": 2, "cell": {"a": 11.676, "c": 16.093}, "sites": [["Sr", "4a", 0, 0.25, 0.125], ["Sr", "8e", 0, 0.25, 0.3625], ["Sr", "16f", 0.0263, 0.0411, 0.7172], ["Sr", "16f", 0.2037, 0.0124, 0.1375], ["Ir", "8c", 0, 0, 0], ["Ir", "8d", 0, 0, 0.5], ["O", "16f", 0.0123, 0.474, 0.1186], ["O", "16f", 0.0797, 0.424, 0.5873], ["O", "16f", 0.0949, 0.129, 0.4756], ["O", "16f", 0.1079, 0.4372, 0.4235], ["O", "16f", 0.1162, 0.1132, 0.9959], ["O", "16f", 0.1193, 0.3819, 0.9818]]}}, "values": {"formation_energy_eV_per_atom": -2.206, "energy_above_hull_meV_per_atom": 0, "cohesive_energy_eV_per_atom": 5.19, "band_gap_eV": 0.0, "states_at_fermi_level_per_eV_per_atom": 0.35, "unenhanced_sommerfeld_coefficient_mJ_per_K2_per_mol_of_atoms": 0.83, "density_g_per_cm3": 6.4, "volume_Å3_per_atom": 14.08, "magnetic_order": "ferrimagnetic", "kind_of_order_is_decided_in_this_method": false, "net_moment_μB_per_formula_unit": 4.29, "formation_energy_with_spin_orbit_eV_per_atom": -2.216, "band_gap_with_spin_orbit_eV": 0.0, "dimensions_of_bonding": 3, "is_polar": false, "nearest_neighbours_Å": {"Ir–O": 1.89, "Sr–O": 2.38}, "neighbours": {"Sr1": "12 O (4 at 2.64, 4 at 2.89 and 4 at 3.13 Å) [SrO₁₂ cuboctahedron]", "Sr2": "8 O (4 at 2.60, 2 at 2.67 and 2 at 2.71 Å) [2 more O at 3.22 Å]", "Sr3": "8 O at 2.38 to 2.84 Å", "Sr4": "9 O at 2.47 to 2.96 Å", "Ir1": "6 O (2 at 1.90, 2 at 1.93 and 2 at 1.97 Å) [IrO₆ octahedron]", "Ir2": "6 O (4 at 1.89 and 2 at 1.92 Å) [IrO₆ octahedron, angles 87 to 93°]", "O1 and O4": "1 Ir at 1.92 to 1.93 Å and 4 Sr at 2.47 to 2.84 Å", "O2 and O3": "1 Ir at 1.89 Å and 3 Sr at 2.38 to 2.63 Å", "O5": "1 Ir at 1.90 Å and 5 Sr at 2.45 to 2.96 Å", "O6": "1 Ir at 1.97 Å and 5 Sr (4 at 2.60 to 2.73 and 1 at 3.13 Å)"}, "shortest_distances_of_other_pairs_Å": {"Sr–Ir": 3.26, "Sr–Sr": 3.45}, "lowest_mixture_of_other_formulas": [{"formula": "Sr3IrO6", "space_group": "P1", "share_of_atoms": 0.821, "formation_energy_eV_per_atom": -2.306, "structure_is_by_analogy": true}, {"formula": "Sr7Ir4O19", "space_group": "C2/m", "share_of_atoms": 0.154, "formation_energy_eV_per_atom": -1.987, "structure_is_by_analogy": true}, {"formula": "O2", "space_group": "C2/m", "share_of_atoms": 0.026, "formation_energy_eV_per_atom": -0.028, "structure_is_from": "the Materials Project"}], "energy_above_that_mixture_meV_per_atom": -8}, "notes_on_the_results": {"notes": ["Through its 8 to 12 O, each Sr shares faces with 3 to 10 Sr and 0 to 4 Ir, edges with 0 to 6 Sr and 0 to 4 Ir, and corners with 4 to 8 Sr and 0 to 4 Ir. Through its 6 O, Ir1 shares faces with 6 Sr, edges with 2 Sr, and corners with 6 Sr. Through its 6 O, Ir2 shares edges with 8 Sr, and corners with 4 Sr.", "The relaxed crystal is itself among the listed phases, one built by analogy with a form of Sr₁₁Os₄O₂₄.", "The magnetic order is undecided, since the lowest states are too close to rank with confidence.", "In its magnetic order, a distortion shifts atoms by up to 0.02 Å, which is averaged out in the structure that is given."]}, "run_times": {"relaxation_and_ground_state": ["The learned potential PET-MAD, first guess at the structure, which DFT may not use (78 atoms): 13 s on 4 vCPUs (Intel Xeon).", "r²SCAN single point, 49 runs: from 16 s (78 atoms, 16 k-points, light settings) to 6.9 min (78 atoms, 90 k-points, spin-polarised) on 16 vCPUs, summing to 68 min.", "r²SCAN relaxation, 5 runs (78 atoms, 4×4×4 k-mesh, spin-polarised): from 2.7 min to 11 min (both of those: 5 steps) on 16 vCPUs (AMD EPYC), summing to 30 min.", "r²SCAN single point with band energies, 2 runs (78 atoms, 90 k-points, spin-polarised): 5.8 min (bands at 19 k-points) and 10 min (bands at 76 k-points) on 16 vCPUs.", "r²SCAN single point with density of states (78 atoms, 16 k-points, 128-point k-mesh for the density of states, spin-polarised): 3.6 min on 16 vCPUs (AMD EPYC).", "r²SCAN+SOC single point with density of states (78 atoms, 16 k-points, 128-point k-mesh for the density of states): 98 min on 16 vCPUs (AMD EPYC).", "Together these used 58 vCPU-hours."]}}